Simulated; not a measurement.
{"formula": "MnVS3", "space_group": "P2_1/m", "property": "lattice thermal conductivity", "of": {"temperature_K": 300}, "method": {"name": "the phonons' Boltzmann equation by relaxation times, with three-phonon and isotope scattering but none by electrons or spins, and wave-like tunnelling between branches, on forces from r²SCAN", "program": "The DFT code and phono3py 4.13, with our own scripts for the force constants", "known_error": "In our tests near 300 K, some in PBEsol, crystals that were too anharmonic for this method or had imaginary modes came out at 0.3 to 4 times the measured value."}, "notes": ["The crystal is taken as perfectly ordered, and any mixing of its elements on one kind of site, as in a solid solution, would usually lower the conductivity, and greatly if their masses differ widely.", "The forces are those of the antiferromagnetic state that was calculated, at 0 K. Heat that the spins carry is left out, and so is their scattering of phonons. That scattering would lower the lattice's part, above all where the spins are disordered. In r²SCAN the crystal has no gap, or one of under 0.1 eV. Heat that electrons carry, which is most of a good metal's, is left out, and so is their scattering of phonons. In our test, InAs, InSb and black phosphorus, whose calculated gaps are under 0.1 eV, came within 13% of their measured conductivities. Cu, TiC and θ-TaN came within 15% of the lattice's part in published calculations that have that scattering, but W was 4 times as high. Al was about 2 to 3.5 times as high as published even without it. TiN, HfN, TaC and NbC, which were checked for their high values, were 4 to 9 times as high as published lattice parts.", "An element's sites are numbered in the order in which the structure lists them.", "The supercells' electrons are smeared by 0.2 eV, which weakens any anomaly that comes from the Fermi surface.", "Wavevectors q are in the reciprocal axes of the conventional cell.", "The remaining notes are on the crystal's structure and ground state.", "Without a U, r²SCAN can turn an insulating sulfide or selenide with moments into a metal, as r²SCAN did GaV₄S₈ in our tests, though most such metals had no gap in HSE06 either.", "r²SCAN can give a metal moments that are too large, or that the real one lacks, and can choose the wrong order."], "caution": "Some of these results are doubtful; see the notes after them.", "values": {"conductivity_W_per_m_K": null}, "structure": {"cell": {"a": 6.057, "b": 3.519, "c": 8.457, "beta": 102.9}, "sites": [["Mn", "2e", 0.2234, 0.25, 0.4828], ["V", "2e", 0.3869, 0.25, 0.8535], ["S", "2e", 0.5291, 0.25, 0.3377], ["S", "2e", 0.7487, 0.25, 1.0046], ["S", "2e", 0.996, 0.25, 0.6733]], "relaxed_in": "r²SCAN", "starting_structure": "a calculated one from the Alexandria database"}, "ground_state": {"method": "r²SCAN", "program": "dft", "energy_above_hull_meV_per_atom": 39, "magnetic_order": "antiferromagnetic"}, "notes_on_the_results": {"notes": ["The conductivity isn't settled, since the fitted force constants give imaginary phonons, among them one of 19i cm⁻¹ at q = (1/6, 0, 1/12) (in the Brillouin zone of P2_1/m), moving the atoms mostly along b, with 50% of its kinetic energy on S (19% on S1 and 18% on S2), 29% on V and 21% on Mn, so the crystal may be unstable at 0 K in this method, though the error from the fit or the k-points can be as large in a soft mode.", "With the imaginary modes simply left out, phono3py gives 3.1 W/(m K) at 300 K, as a mean over directions, with principal values from 2.2 to 3.7. That is by relaxation times and tunnelling, and without four-phonon scattering. It may be far off, and counts as no value. In our test in DFT, five real crystals with modes of up to 110i cm⁻¹ came out at 0.3 to 1.9 times their measured conductivities.", "Its harmonic spectrum, by frozen waves, leaves it unsettled whether any mode is imaginary. The lowest came out at 26i cm⁻¹ at q = (1/5, 0, 1/5)."]}, "run_times": {"this_property": ["Drawing of randomly displaced supercells: 2 s on 4 vCPUs (AMD EPYC).", "r²SCAN single point, 74 runs (spin-polarised): from 60 s (60 atoms, 24 k-points) to 3.3 min (100 atoms, 24 k-points) on 16 vCPUs (AMD EPYC), summing to 2.4 h.", "phono3py, harmonic phonons, after a fit of force constants to given forces (10 atoms, 945 q-points): 59 s on 16 vCPUs (AMD EPYC).", "phono3py, phonon Boltzmann transport by relaxation times with three-phonon scattering, after a fit of force constants to given forces (10 atoms, 945 q-points): 4.1 min on 16 vCPUs (AMD EPYC).", "Together these used 39 vCPU-hours."]}}